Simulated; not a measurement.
{"formula": "SrSe", "space_group": "Fm-3m", "property": "refractive index and optical absorption", "method": {"name": "r²SCAN+rVV10 by independent particles, moved to HSE06's gap, without excitons, local fields, phonons or spin–orbit coupling", "program": "dft", "known_error": "In our tests on 54 crystals with direct gaps over 1.2 eV, it missed the refractive index measured below the gap by 3% on average, while Abbe numbers were about a quarter too high, and absorption near the edge was often only half the measured."}, "notes": ["The onsets share the error of HSE06's gap. In our tests on 150 semiconductors to which it gave 1 to 4 eV, HSE06 missed the measured gap by 0.3 eV on average, and was up to about 1 eV too narrow in ionic ones.", "The remaining notes are on the crystal's structure and ground state.", "The gap in r²SCAN+rVV10 is typically 20 to 30% too narrow, by our tests."], "caution": "Some of these results are doubtful; see the notes after them.", "structure": {"cell": {"a": 6.242}, "sites": [["Sr", "4a", 0, 0, 0], ["Se", "4b", 0.5, 0.5, 0.5]], "relaxed_in": "r²SCAN+rVV10", "starting_structure": "a measured one from the Crystallography Open Database"}, "values": {"refractive_index_at_long_wavelengths": 2.17, "electronic_permittivity": 4.7, "refractive_index_at_589_nm": 2.27, "abbe_number": 15, "onset_of_direct_absorption_at_1_per_μm_eV": 3.71, "onset_above_band_gap_eV": 0.64, "onset_of_direct_absorption_at_10_per_μm_eV": 3.83, "direct_absorption_at_589_nm_per_μm": 0, "efficiency_of_an_ideal_solar_cell_0.5_μm_thick_by_direct_absorption_percent": 0.4}, "measured": ["Measured: electronic permittivity 4.24.", "Measured: electronic permittivity 4.33 (rock salt (B1)).", "Measured: electronic permittivity 4.9 (rock-salt).", "Measured: refractive index 2.22 (at 589 nm)."], "ground_state": {"method": "r²SCAN+rVV10", "program": "dft", "energy_above_hull_meV_per_atom": 0, "magnetic_order": "none"}, "notes_on_the_results": {"notes": ["Every transition is moved up by 0.53 eV, which makes the least direct gap 3.71 eV, as in HSE06. The band gap in HSE06 is 3.06 eV, and without phonons nothing is absorbed between the two.", "The transition across r²SCAN+rVV10's least direct gap, at X, is allowed: its Kane energy 2|p|²/m is 4.4 eV, as a mean over polarisations. That is summed over the 2 transitions within about 0.03 eV of the lowest.", "Up to 11 eV, the mean ε₂, smoothed, has peaks of 7.5 at 6.7 eV and 7.0 at 7.6 eV.", "Sunlight (AM1.5G) offers 1.5 mA/cm² above the band gap of 3.06 eV, of which a film 500 nm thick on a mirror, with no reflection at its front, absorbs 0.2. With only the radiative loss of a perfect absorber with that gap, a film's efficiency would be 0.4%. That counts only direct absorption. With so indirect a gap a real film also absorbs with a phonon's help, as silicon does, and could be far more efficient.", "Spin–orbit coupling, which is left out, narrows the least direct gap by 0.15 eV, and may move the onsets by as much."]}, "run_times": {"this_property": ["HSE06 single point with band energies (2 atoms, 5×5×5 k-mesh, bands at 1 k-point): 4 s on 16 vCPUs (Intel Xeon).", "r²SCAN+rVV10 single point with independent-particle optics, 2 runs (2 atoms, 7×7×7 k-mesh): 4 s (1 k-point for the optics, 11 empty bands) and 6 s (17 empty bands) on 4 vCPUs.", "Together these used 1.7 vCPU-minutes."]}}